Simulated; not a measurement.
{"formula": "CaIrO3", "space_group": "Cmcm", "property": "the elastic constants, and the bulk, shear and Young's moduli", "method": {"name": "small strains, starting from the crystal as relaxed in PBE+D3", "program": "our DFT code", "run_in": "PBE+D3", "as_run": ["Our DFT code strained the relaxed crystal, in PBE+D3."], "in_general": "The cell is strained slightly along each independent direction, its atoms are relaxed, and the elastic constants are read from the stresses, in the ground state's own method and magnetic order. The moduli are Hill's means for a dense polycrystal at 0 K. They say how a perfect crystal gives at first, and nothing of when it yields or breaks. Our DFT code, VASP or ABINIT gives the forces and stresses, and our own scripts fit the constants to them. Outside our DFT code they also relax the atoms, and they correct VASP's stress for its cutoff.", "caveats": ["The ground state's runs didn't search the filling of the open d or f shell, so a state of lower energy, perhaps with a gap, may have been missed."]}, "notes": ["Our DFT code strained the relaxed crystal, in PBE+D3."], "values": {"bulk_modulus_in_GPa": 169, "shear_modulus_in_GPa": 76, "Young's_modulus_in_GPa": 198}, "structure": {"cell": {"a": 3.185, "b": 9.753, "c": 7.295}, "sites": [["Ca", "4c", 0, 0.2482, 0.25], ["Ir", "4a", 0, 0, 0], ["O", "4c", 0, 0.9217, 0.25], ["O", "8f", 0, 0.3736, 0.5502]], "relaxed_in": "PBE+D3", "starting_structure": "a measured one from the Crystallography Open Database"}, "notes_on_the_results": {"notes": ["Elastic constants in GPa (atoms relaxed under strains of about 2%, x along a and y in the plane of a and b): C₁₁ = 382, C₁₂ = 99.0, C₁₃ = 76.4, C₂₂ = 225, C₂₃ = 121, C₃₃ = 342, C₄₄ = 62.8, C₅₅ = 49.3, C₆₆ = 74.9.", "A polycrystal, by Hill's mean: bulk modulus 169 GPa, shear modulus 75.8 GPa, Young's modulus 198 GPa, Poisson's ratio 0.30."]}, "run_times": {"this_calculation": ["Our DFT code, PBE+D3 relaxation in a fixed cell for the elastic constants, 7 runs (20 atoms, 1,296 k-points, spin-polarised): from 2.4 min (4 steps) to 15 min (7 steps) on 16 vCPUs, summing to 55 min."]}}